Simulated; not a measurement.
{"formula": "CoSn4", "space_group": "I4_1/acd", "property": "Mössbauer parameters", "of": {"nucleus": "119Sn"}, "method": {"name": "r²SCAN", "program": "dft", "known_error": "In our tests its isomer shifts missed 27 measured ones by 0.12 mm/s on average, and its splittings were typically a quarter off, and too large for tin(II)."}, "notes": ["The parameters are for atoms at rest. Velocities are for the γ ray of 23.87 keV. The splitting has the sign of eQVzz, for the excited level's tabulated quadrupole moment Q of −132 mb (Stone, IAEA, INDC(NDS)-0833, 2021).", "The hyperfine field rests on the calculated magnetic order, leaves out its orbital and dipolar parts, and isn't given as a value. At Sb in Pd₂MnSb it was 15% too large (Phys. Rev. C 13, OSTI 7362589).", "The isomer shift is against CaSnO₃ or SnO₂, from the density at the nucleus by a straight line that is fitted to the measured shifts of 27 sites. How well it ranks similar crystals hasn't been tested.", "Spin–orbit coupling is left out, which can move the gradients at and beside Sn. In our tests it moved some heavy elements' by next to nothing, and Bi's in Bi₂Se₃ by over half.", "The gradients are those of the magnetic state, whose order, uneven filling of the orbitals or slight distortion can give a site a gradient or an asymmetry that the structure's symmetry forbids.", "The remaining notes are on the crystal's structure and ground state.", "r²SCAN puts the magnetic metals Cr, Fe and Co too low in energy beside many of their compounds, so one that has been made can seem unstable, most of all where that element is among its competing phases. r²SCAN puts grey tin, the reference for Sn, about 0.1 eV per atom too far below white tin, the metal (against the real difference in Mehl et al., arXiv:2010.07168). So a metal's formation energy can be about 0.1 eV too high for each Sn atom, as our fit to measured intermetallics also finds, with a wide scatter. That changes its energy above the hull only where elemental Sn is a competing phase."], "caution": "The crystal's structure or ground state is in some doubt; see the notes after the results.", "values": {"sites": {"Sn": {"isomer_shift_mm_per_s": 2.23, "quadrupole_splitting_mm_per_s": -1.19, "Vzz_1e21_V_per_m2": 13.5, "asymmetry": 0.65, "Vzz_axis": "at 84° to its shortest bond (to Co)", "contact_hyperfine_field_T": null}}}, "structure": {"origin_choice": 2, "cell": {"a": 6.179, "c": 23.357}, "sites": [["Co", "8b", 0, 0.25, 0.125], ["Sn", "32g", 0.1946, 0.0533, 0.3123]], "relaxed_in": "r²SCAN", "starting_structure": "a guess, made by putting other elements into another crystal's structure, and relaxing or resizing it with learned potentials"}, "ground_state": {"method": "r²SCAN", "program": "dft", "energy_above_hull_meV_per_atom": 85, "magnetic_order": "antiferromagnetic", "kind_of_order_is_decided_in_this_method": false}, "notes_on_the_results": {"notes": ["At Sn the calculation gives a contact hyperfine field of size 0.8 T.", "By Löwdin's projections, Sn's valence shell holds 1.50 s and 2.54 p electrons, of which the p orbital along the axis of Vzz holds 0.77 electrons, and the two across it 0.88 each on average. These counts move charge from anions to cations, so they compare only between sites with like neighbours, and to about 0.03 electron. In our tests an imbalance of under 0.2 electron followed the gradient poorly. In a few test crystals an s electron was worth about +3.6 mm/s of shift, and a p electron −0.4.", "The remaining notes are on the crystal's structure and ground state.", "The magnetic order is undecided, since the lowest states are too close to rank with confidence. DFT often gives a metal weak moments that the real one lacks, so this one's may not be real."]}, "run_times": {"this_property": ["r²SCAN single point with electric field gradients, 2 runs (40 atoms, spin-polarised): 97 s (64 k-points) and 4.5 min (144 k-points) on 16 vCPUs (AMD EPYC).", "r²SCAN single point (40 atoms, 128 k-points, spin-polarised): 5.4 min on 16 vCPUs (AMD EPYC).", "Together these used 3.1 vCPU-hours."]}}